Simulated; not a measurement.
{"title": "Diffusion of Ca through TaB₂, by Ta vacancies", "series": ["Ca in conducting borides, oxides and phosphides, on a metal's site", "Guests in TaB₂, on the Ta site"], "method": "Plane-wave PAW DFT in our DFT code, in a neutral periodic cell of the ideal crystal, of fixed size, at 0 K, with no zero-point energy or spin–orbit coupling. The learned potentials PET-MAD-S 1.6 and PET-OMat-S 1.0 proposed starting structures, and give none of the values. r²SCAN relaxed them with quicker settings: a 2×2×2 k-mesh, a smearing of 0.2 eV, coarser grids, larger cores for a host's late metals, and plane waves that fade out around 390 eV. r²SCAN's energies are single points at those structures, on a 6×6×5 mesh (interpolated from a coarser one) with that cutoff at 390 eV and a search for lower electronic and magnetic states, and are extrapolated from a smearing of 0.1 eV to none. PBEsol, RPBE and optB86b-vdW gave single points on the coarse mesh, with spin only where r²SCAN has moments and with those structures stretched to each one's own lattice, and take r²SCAN's correction for the mesh. Tantalum has 13 valence electrons.", "search": "As the barrier was high, each potential led a search of its own. In the one that is kept, the potential found 14 forms and tried 54 paths between them. Over both, r²SCAN made 31 relaxations, screened the saddles that could matter by single points, and made 15 climbing-image elastic bands, from bent starts. No saddle's vibrations were calculated. The search allows one vacancy, within 5.6 Å of the guest, and at most one host atom on a wrong site, so it leaves out clusters of vacancies. This is diffusion through the perfect lattice, while in a real film grain boundaries are often much faster.", "definitions": "The migration barrier is the highest saddle of the lowest path found on which the guest can travel without end, over the defect's lowest form. The pair has to travel as a whole, so the vacancy must also get round the guest, or leave it and come back. A binding energy is positive where the two attract. The activation energies are the highest saddle over the lone guest on its site, with and without the cost of making the vacancy, and hold at low temperature while few guests are paired. But where a vacancy costs less than the binding energy, most guests on these sites are paired in equilibrium, so the one with equilibrium vacancies counts from the pair, and equals the migration barrier. Clusters aren't allowed for. A guest that prefers another sort of site has to pay that difference too. A removed host atom joins its own pure element (body-centred cubic Ta; α-rhombohedral B), so energies for different sites aren't for one equilibrium. A relaxation volume is by how much the defect would swell the crystal at a fixed shape (which the bulk modulus also assumes), and directions are on the conventional cell's three axes.", "known_errors": "Against measurements, the main method's activation energies with equilibrium vacancies, taken at a pure element's chemical potential or midway between the two and not at these records' narrower limits, were 51% off on average (2.25 eV, and at worst 101% too high, for Mo in MoSi₂) for 10 cases in TiC, ZrC, NbC, NiAl, MoSi₂, TiSi₂, CoSi₂ and TiN, and 9 were too high. That misses our mark for the values. The other functionals erred alike. The cell's size and the search's limits explain a part. The rest, which wasn't tested, is probably that real samples are off stoichiometry, and diffuse by clusters of defects or along boundaries. So diffusion in a real film may be many decades faster. The barrier wasn't checked apart from the other terms. In tests, a final mesh 1.6 times as dense moved 9 barriers by 0.01 eV on average (0.4% of their size, and 0.03 eV at most), and 21 vacancies' formation energies by 0.03 eV on average (1.4% of their size, and 0.13 eV at most). Cells of twice the size moved 14 barriers by 0.09 eV on average (3.0% of their size, and 0.39 eV at most), and 12 vacancies' formation energies by 0.07 eV on average (2.3% of their size, and 0.29 eV at most). VASP in our DFT code's place moved 7 barriers by 0.01 eV on average (0.3% of their size, and 0.02 eV at most), and 4 vacancies' formation energies by 0.01 eV on average (0.3% of their size, and 0.02 eV at most). The search can miss a lower path or form. Of 53 routes that a test searched again, twice as hard and with other potentials, 4 ended with a saddle or a resting form over 0.1 eV lower, and 2 with one that much higher, by up to 23% of the barrier. Binding energies are less sure in proportion. The denser mesh moved 7 of them by 0.03 eV on average (9% of their size, and 0.06 eV at most), and the larger cells moved 10 by 0.04 eV (10%, and 0.14 eV at most).", "host": {"name": "TaB₂", "structure": "AlB₂ type", "space_group": "P6/mmm (191)", "r²SCAN lattice constants, Å": [3.09, 3.09, 3.304], "r²SCAN bulk modulus, GPa": 315, "supercell": "192 sites, at least 12.36 Å from their images", "formation energy, eV per atom": {"r²SCAN": -0.68, "PBEsol": -0.71, "RPBE": -0.63, "optB86b-vdW": -0.66}, "r²SCAN mean Bader charges, e": {"Ta": 1.53, "B": -0.76}}, "values": {"migration barrier, eV": {"r²SCAN": 6.41, "PBEsol": 6.69, "RPBE": 6.18, "optB86b-vdW": 6.34}, "vacancy's formation energy, eV": {"against pure Ta": {"r²SCAN": 0.17, "PBEsol": 0.76, "RPBE": 0.18, "optB86b-vdW": 0.42}}, "binding energy of the lowest pair, eV": {"r²SCAN": 0.01, "PBEsol": -0.01, "RPBE": 0.0, "optB86b-vdW": 0.0}, "activation energy at a fixed concentration of vacancies, eV": {"r²SCAN": 6.4, "PBEsol": 6.7, "RPBE": 6.18, "optB86b-vdW": 6.34}, "r²SCAN binding energy of a pair 5.35 Å apart, eV": 0.01, "the path's highest hop that moves the guest": {"in which": "the guest moves 3.02 Å", "its top over the lowest pair, eV": {"r²SCAN": 5.0, "PBEsol": 5.1, "RPBE": 4.71, "optB86b-vdW": 4.91}}, "directions": "That barrier is for travel within the (0 0 1) plane or any equivalent. A vacancy that goes further than 5.6 Å from the guest wasn't tried, and might open more directions at that barrier.", "migration barrier in all three dimensions (an upper bound), eV": {"r²SCAN": 9.45, "PBEsol": 9.5, "RPBE": 8.83, "optB86b-vdW": 9.27}, "agreement": "r²SCAN, PBEsol, RPBE and optB86b-vdW put the migration barrier from 6.18 to 6.69 eV, a spread of 8% of r²SCAN's value."}, "rates": {"about": "Each is log₁₀ of a rate in s⁻¹, as ν exp(−E/kT) with that functional's energy. ν is 4.2 THz, the frequency in a sine-shaped well of the limiting hop's r²SCAN height, length and mass. That leaves out the entropy and the number of equivalent hops, which can add two or more decades, and an error of 0.1 eV is 0.75 decades at 400 °C.", "one pair's passages over the highest saddle": {"100 °C": {"r²SCAN": -74.0, "PBEsol": -77.7, "RPBE": -70.9, "optB86b-vdW": -73.0}, "400 °C": {"r²SCAN": -35.4, "PBEsol": -37.5, "RPBE": -33.7, "optB86b-vdW": -34.8}, "800 °C": {"r²SCAN": -17.5, "PBEsol": -18.8, "RPBE": -16.4, "optB86b-vdW": -17.1}}}, "the lowest form, in r²SCAN": {"form": "The guest is on a site of Ta, 0.0 Å from its centre. Empty site: Ta (5.3 Å from the guest).", "guest's nearest atoms' distances, Å": {"B": [2.46, 2.46, 2.46, 2.46, 2.46, 2.46, 2.46, 2.46, 2.46, 2.46, 2.47, 2.47], "Ta": [3.1, 3.1, 3.11, 3.11, 3.11, 3.11]}, "guest's Bader charge, e": 1.13, "guest's Bader volume, Å³": 9.3, "guest's moment, μB": 0.0, "relaxation volume, Å³": -0.1, "atoms around the guest (x y z from it, Å)": "B 1.56 0.90 -1.68; B -1.55 -0.90 -1.68; B 1.55 -0.90 -1.68; B 1.56 0.90 1.68; B 1.55 -0.90 1.68; B -1.56 0.90 -1.68; B -1.56 0.90 1.68; B -1.55 -0.90 1.68; B 0.00 1.80 -1.68; B 0.00 1.80 1.68; B 0.00 -1.81 1.68; B 0.00 -1.81 -1.68; Ta 3.10 0.00 0.00; Ta -3.10 0.00 0.00; Ta -1.54 -2.70 0.00; Ta 1.54 -2.70 0.00; Ta 1.56 2.69 0.00; Ta -1.56 2.69 0.00; Ta 0.00 -0.01 -3.33; Ta 0.00 -0.01 3.33"}, "the highest saddle, in r²SCAN": {"on a hop in which": "an atom of Ta moves 3.05 Å", "that atom's nearest atoms' distances, Å": {"B": [2.11, 2.11, 2.18, 2.18, 2.65, 2.65, 2.73, 2.73], "Ta": [2.64]}, "guest's nearest atoms' distances, Å": {"B": [2.45, 2.45, 2.45, 2.45, 2.47, 2.47, 2.47, 2.47, 2.49, 2.49, 2.5, 2.5], "Ta": [3.07, 3.08, 3.14, 3.15, 3.18]}, "guest's Bader charge, e": 1.16, "guest's Bader volume, Å³": 9.5, "guest's moment, μB": 0.0, "relaxation volume, Å³": 8.5, "atoms around the guest (x y z from it, Å)": "B -0.03 -1.77 -1.70; B -0.03 -1.77 1.70; B 1.55 -0.91 -1.67; B 1.55 -0.91 1.67; B 1.52 0.94 1.70; B 1.52 0.94 -1.70; B -1.59 -0.85 1.68; B -1.59 -0.85 -1.68; B -0.04 1.84 1.68; B -0.04 1.84 -1.68; B -1.59 0.95 1.67; B -1.59 0.95 -1.67; Ta 3.06 0.22 0.00; Ta -1.60 -2.64 0.00; Ta -3.14 0.06 0.00; Ta 1.49 2.78 0.00; Ta -1.60 2.75 0.00; Ta -0.06 0.06 3.36; Ta -0.06 0.06 -3.36"}, "path": {"about": "Energies here are r²SCAN's with the quicker settings, over form A, which is the lowest with the final ones. These hops can be repeated without end, and each round advances the guest by 1.55 Å along [1 0 0] on average.", "forms": {"A": {"energy, eV": 0.0, "form": "The guest is on a site of Ta, 0.0 Å from its centre. Empty site: Ta (5.3 Å from the guest)."}, "B": {"energy, eV": 0.52, "form": "The guest is on a site of Ta, 0.04 Å from its centre. Empty site: Ta (3.1 Å from the guest)."}}, "hops": [{"from": "A", "to": "B", "in which": "an atom of Ta moves 3.05 Å", "top, eV": 6.24}, {"from": "B", "to": "B", "in which": "the guest moves 3.02 Å", "top, eV": 4.95}, {"from": "B", "to": "A", "in which": "an atom of Ta moves 3.05 Å", "top, eV": 6.24}]}, "notes_on_the_results": {"doubts": ["In r²SCAN this ideal crystal would gain by forming vacancies at any chemical potentials, so a real one probably differs from it, and nothing is given for an equilibrium."]}, "run_times": ["r²SCAN relaxation of the perfect supercell, in our DFT code (192 atoms): 106 s on 16 vCPUs (AMD EPYC).", "r²SCAN single points at the full cutoff, on the fine mesh with a search for lower electronic states, and on the coarse mesh, in our DFT code, 2 runs (191 to 192 atoms): 726 to 793 s each on 16 vCPUs (AMD EPYC).", "single points in PBEsol, RPBE, optB86b-vdW, in our DFT code, 2 runs (191 to 192 atoms): 202 to 213 s each on 8 vCPUs (AMD EPYC).", "relaxations of a reference crystal or molecule in each functional, in our DFT code, 8 runs (1 to 36 atoms): 5 to 49 s each on 8 vCPUs (AMD EPYC, Intel Xeon 6975P-C).", "a search for forms and paths with the learned potential PET-OMat-S 1.0, which only proposes structures (191 atoms): 938 s on 8 vCPUs (AMD EPYC).", "a stretch of the search for the lowest path, which is many r²SCAN relaxations and elastic bands, in our DFT code, 2 runs (191 atoms): 138 to 454 s each on one H100.", "a search for forms and paths with the learned potential PET-MAD-S 1.6, which only proposes structures (191 atoms): 2,405 s on 8 vCPUs (AMD EPYC).", "r²SCAN single points at the full cutoff, on the fine mesh with a search for lower electronic states, and on the coarse mesh, in our DFT code, 6 runs (191 to 192 atoms): 31 to 44 s each on one H100.", "single points in PBEsol, RPBE, optB86b-vdW, in our DFT code, 2 runs (191 to 192 atoms): 12 to 79 s each on one H100.", "a search for single sites' forms with the learned potential PET-OMat-S 1.0, which only proposes structures, 2 runs (191 to 192 atoms): 76 to 785 s each on 4 vCPUs (AMD EPYC, Intel Xeon).", "r²SCAN relaxations of one site, in our DFT code, 2 runs (191 to 192 atoms): 107 to 141 s each on 8 vCPUs (AMD EPYC, AMD EPYC 9755)."]}